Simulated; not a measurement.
{"formula": "Ag2HgSnS4", "space_group": "I-42m", "property": "electric field gradients and quadrupole couplings", "method": {"name": "r²SCAN+rVV10", "program": "dft", "known_error": "These runs use's own PAW data, which differ from the ground state's."}, "notes": ["The gradients are for atoms at rest. Vzz is the tensor's principal value of largest size. A coupling is the size of eQVzz/h, for the isotope's tabulated quadrupole moment Q (Stone, IAEA, INDC(NDS)-0833, 2021).", "Spin–orbit coupling is left out, which can move the gradients at and beside Hg and Sn. In our tests it moved some heavy elements' by next to nothing, and Bi's in Bi₂Se₃ by over half.", "We haven't compared a gradient at Hg with measurement, so the known error doesn't cover it.", "The remaining notes are on the crystal's structure and ground state.", "The ground state's two gaps alone don't show whether spin–orbit coupling has inverted the bands.", "r²SCAN+rVV10 puts Cu's and Ag's filled d levels too high, so such a compound's gap is typically 0.6 to 1.1 eV too narrow, and can close."], "caution": "Some of these results are doubtful; see the notes after them.", "structure": {"cell": {"a": 5.719, "c": 11.889}, "sites": [["Ag", "4d", 0, 0.5, 0.25], ["Hg", "2a", 0, 0, 0], ["Sn", "2b", 0, 0, 0.5], ["S", "8i", 0.2385, 0.2385, 0.3772]], "relaxed_in": "r²SCAN+rVV10", "starting_structure": "a calculated one from the Alexandria database"}, "values": {"sites": {"Ag": {"Vzz_1e21_V_per_m2": -3.71, "asymmetry": 0.0}, "Hg": {"Vzz_1e21_V_per_m2": 8.59, "asymmetry": 0.0, "Vzz_axis": "along c", "isotope": "201Hg", "quadrupole_coupling_size_MHz": 80.4, "highest_NQR_line_MHz": 40.2}, "Sn": {"Vzz_1e21_V_per_m2": -0.38, "asymmetry": 0.0}, "S": {"Vzz_1e21_V_per_m2": 10.6, "asymmetry": 0.81, "isotope": "33S", "quadrupole_coupling_size_MHz": 17.8, "highest_NQR_line_MHz": 9.85}}}, "ground_state": {"method": "r²SCAN+rVV10", "program": "dft", "energy_above_hull_meV_per_atom": 21, "magnetic_order": "none"}, "notes_on_the_results": {"notes": ["Where the asymmetry is near 1, Vzz's sign and axis say little."]}, "run_times": {"this_property": ["r²SCAN+rVV10 single point with electric field gradients (8 atoms, 200 k-points): 16 s on 4 vCPUs (Intel Xeon)."]}}